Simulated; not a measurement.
{"formula": "NaAgZnF4", "space_group": "Imma", "property": "point defect", "of": {"defect": "Al on Zn's site"}, "method": {"name": "DD-RSH-CAM supercell at one k-point, with the atoms held where r²SCAN left them after a search in PBEsol, and corrected for its size", "program": "VASP 6.6.1, with our DFT code for the band gap and the permittivities, and pydefect 0.10.1 for the correction", "known_error": "Seventeen donors' levels were 0.19 eV from measured ones on average, but the six deeper than 0.1 eV were 0.4 off and the worst 1.7."}, "notes": ["Charges from +1 to −1 were calculated, in a supercell of 84 atoms whose images lie 11.3 Å apart. There, at one mean-value k-point, away from Γ, VASP relaxed eleven defect structures with PBEsol, and then, with r²SCAN, the best at each charge that the defect held. A relaxation stops, often at its first step in the second functional, once it is predicted to gain under 4 meV more in the first or 8 meV in the second, and that gain is counted. One that runs out of steps may have up to 50 meV left. The size correction (after Kumagai and Oba) uses a static permittivity of 5.4 to 6.9 by axis.", "Only the nearest neighbours are listed, so longer bonds may be left out.", "In our tests on seven alkali halides, DD-RSH-CAM's gap was within 0.45 eV of the measured one in five, and 0.8 and 1.3 eV too wide in the two fluorides. So this gap may be too wide, and levels may lie nearer one edge or both than is given.", "The remaining notes are on the crystal's structure and ground state.", "r²SCAN puts Cu's and Ag's filled d levels too high, so such a compound's gap is typically 1 to 2 eV too narrow, and can close."], "structure": {"cell": {"a": 6.292, "b": 6.698, "c": 9.392}, "sites": [["Na", "4a", 0, 0, 0], ["Ag", "4e", 0, 0.25, 0.6296], ["Zn", "4c", 0.25, 0.25, 0.25], ["F", "8h", 0, 0.0468, 0.244], ["F", "8i", 0.2338, 0.25, 0.0404]], "relaxed_in": "r²SCAN", "starting_structure": "a calculated one from the Alexandria database"}, "values": {"host_band_gap_eV": 7.43, "stable_charges": [1, -1], "transition_levels": [{"charges": "+1/-1", "above_valence_band_eV": 6.72, "below_conduction_band_eV": 0.71}]}, "ground_state": {"method": "r²SCAN", "program": "our DFT code", "energy_above_hull_meV_per_atom": 48, "magnetic_order": "none"}, "notes_on_the_results": {"notes": ["VASP then ran DD-RSH-CAM on two of the defect's structures and on the perfect cell, with the atoms held. Those are the states that were stable in r²SCAN or might become so, and the hybrid hasn't tested any other charge. The valence-band top is the perfect cell's highest level, moved by r²SCAN's step from its k-point to the true top, and the gap of 7.4 eV is DD-RSH-CAM's by our DFT code. DD-RSH-CAM's share of exact exchange falls from 100% at short range to 42% at long range, which is the inverse of the crystal's electronic permittivity, and is half way between at 0.3 Å.", "As the Fermi level rises through the gap, the defect's charge goes from +1 to −1. (+1/−1) lies 6.72 eV above the valence-band top and 0.71 eV below the conduction-band bottom. It takes more than one electron at once (negative U), and there the charge 0 lies 0.51 eV higher by a hydrogen-like estimate.", "Counting from the valence-band top, the study from r²SCAN's energies, in HSE06's gap of 3.8 eV, has (+1/−1) at 3.53 eV. That puts (+1/−1) 0.24 eV below HSE06's conduction-band bottom.", "At a charge of +1, it has 6 F at 1.79 to 1.84 Å, where Zn had 6 F at 1.97 to 2.08 Å. At a charge of −1, it has 6 F at 1.78 to 1.85 Å, where Zn had 6 F at 1.97 to 2.08 Å, and lies 0.4 Å off the site, and 2 Ag atoms have moved 1.7 to 1.8 Å off their sites.", "At a charge of −1 the extra electrons spread widely from each of the search's usual starting structures that settled in PBEsol, whose conduction band lies too low. So four distorted starting structures were relaxed again at a k-point where that band lies 0.70 eV higher. The lowest structure that kept those electrons localised was relaxed in r²SCAN at the usual k-point, and kept them there too."]}, "run_times": {"this_property": ["Our DFT code, r²SCAN DFPT permittivity and Born charges with their ground state (14 atoms, 72 k-points, further k-points of its own for the field's response): 29 s on 16 vCPUs (Intel Xeon).", "Our DFT code, RPA@r²SCAN dielectric matrix at one q-point with its ground state (14 atoms, 4 k-points, 826 empty bands, 150 eV screening cutoff): 11 s on 16 vCPUs (AMD EPYC).", "Our DFT code, DD-RSH-CAM single point (14 atoms, 48 k-points): 21 s on 16 vCPUs (AMD EPYC).", "Our DFT code, DD-RSH-CAM's screened stand-in single point with band energies (14 atoms, 48 k-points, bands at 1 k-point): 56 s on 16 vCPUs (Intel Xeon).", "Our DFT code, r²SCAN single point (14 atoms, 48 k-points): 10 s on 4 vCPUs (Intel Xeon).", "Our DFT code, HSE06 single point with band energies (14 atoms, 48 k-points, bands at 1 k-point): 52 s on 16 vCPUs (Intel Xeon).", "Our DFT code, r²SCAN single point with band energies (14 atoms, 5×5×5 k-mesh, bands at 4 k-points): 16 s on 4 vCPUs (Intel Xeon).", "Our DFT code, r²SCAN DFPT Γ-point phonons, permittivity and Born charges with their ground state (14 atoms, 72 k-points, further k-points of its own for the field's response): 79 s on 16 vCPUs (Intel Xeon).", "pydefect, finite-size charge corrections, 13 runs: 1 to 3 s each on 4 vCPUs (AMD EPYC), summing to 29 s.", "Its runs, timed or not, include those on the perfect crystal, and the semilocal search for the defect's structures."]}}